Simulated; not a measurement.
{"formula": "Rb2TaNiS4", "space_group": "Fddd", "property": "Bader charges", "method": {"name": "r²SCAN+rVV10, with Bader's analysis of the density", "program": "our DFT code", "known_error": "In our tests on over 100 crystals, our DFT code's and VASP's mean charges of an element differed by 0.01 e in the median, and by about 0.3 e at most, in perchlorates, where our DFT code's match a calculation with all the electrons."}, "notes": ["A Bader charge is not an oxidation state: in a salt it's usually smaller, and in an alloy it also counts how the atoms share the space.", "Our own script averages the atoms' charges, and gives any maximum of the density on a bond between two like atoms of a non-metal or metalloid to those atoms.", "The values leave out spin–orbit coupling.", "The remaining notes are on the crystal's structure and ground state.", "r²SCAN's large moments can open a gap in a chalcogenide or pnictide of Fe, Co or Ni that is really a metal, as FeSe is, though a real gap may also be over twice as wide.", "r²SCAN+rVV10 can choose the wrong magnetic order, or give one to a crystal that really has none."], "caution": "The crystal's structure or ground state is in some doubt; see the notes after the results.", "structure": {"origin_choice": 2, "cell": {"a": 5.55, "b": 13.185, "c": 23.783}, "sites": [["Rb", "16g", 0.125, 0.125, 0.4475], ["Ni", "8a", 0.125, 0.125, 0.125], ["Ta", "8b", 0.125, 0.125, 0.625], ["S", "32h", 0.1252, 0.2788, 0.3204]], "relaxed_in": "r²SCAN+rVV10", "starting_structure": "a calculated one from the Alexandria database"}, "values": {"mean_charges_e": {"Rb": 0.83, "Ni": 0.5, "Ta": 1.93, "S": -1.02}, "mean_basin_volumes_Å3": {"Rb": 28.4, "Ni": 13.4, "Ta": 14.3, "S": 33.3}}, "ground_state": {"method": "r²SCAN+rVV10", "program": "our DFT code", "energy_above_hull_meV_per_atom": 27, "magnetic_order": "ferromagnetic", "kind_of_order_is_decided_in_this_method": false}, "notes_on_the_results": {"notes": ["The remaining notes are on the crystal's structure and ground state.", "The magnetic order is undecided, since the lowest states are too close to rank with confidence."]}, "run_times": {"this_property": ["Our DFT code, r²SCAN+rVV10 single point with Bader charges (16 atoms, 120 k-points, spin-polarised): 69 s on 16 vCPUs (Intel Xeon)."]}}